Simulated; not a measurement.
{"formula": "Sr2PaS4", "space_group": "Pbam", "property": "effective masses", "method": {"name": "r²SCAN+rVV10 without spin–orbit coupling or phonons, as the bare bands' conductivity masses, averaged over each edge's carriers at 300 K", "program": "The DFT code and BoltzTraP2 26.3.1"}, "notes": ["A carrier's mass is the harmonic mean over directions.", "The distance to the next band is the least at one k-point, among the states within 0.1 eV of the edge.", "The moments are held in their order, which a real crystal may have lost at 300 K. Another order, even of nearly the same energy, can halve or double a heavy mass.", "Values are capped at 50 mₑ. A heavier mass is only rough, and the interpolation's noise can make it far too light.", "In reality an actinide's 5f bands are much changed by spin–orbit coupling and by correlation, which are left out, so the figures for any edge that is made of them are only a rough guide.", "The remaining notes are on the crystal's structure and ground state.", "Few compounds of Pa have been made, so a missing competing phase is likelier than usual.", "A partly filled 5f shell has several states in r²SCAN, and a calculation can end in one that is up to 0.1 eV per atom above the lowest, with another gap and another ranking of the magnetic orders.", "r²SCAN puts the filled 5f levels of protactinium too high and the empty ones too low, so the real gap may be much wider than r²SCAN's.", "With spin–orbit coupling a gap in r²SCAN+rVV10 is usually too narrow, so it needn't be nearer the real one than the gap without.", "r²SCAN+rVV10 can choose the wrong magnetic order, or give one to a crystal that really has none."], "caution": "Some of these results are doubtful; see the notes after them.", "values": {"electron_mass_mₑ": 5.7, "electron_masses_by_direction_mₑ": {"along c": 3.3, "along a": 5.0, "along b": 43}, "electron_density_of_states_mass_mₑ": 8.2, "effective_density_of_conduction_states_at_300_K_per_cm3": 5.9e+20, "distance_to_the_next_conduction_band_of_its_spin_eV": 0.0, "hole_mass_mₑ": "over 50", "hole_masses_by_direction_mₑ": {"along a": "over 50", "along b": "over 50", "along c": "over 50"}, "hole_density_of_states_mass_mₑ": 21, "effective_density_of_valence_states_at_300_K_per_cm3": 2.5e+21, "distance_to_the_next_valence_band_of_its_spin_eV": 0.0}, "structure": {"cell": {"a": 7.357, "b": 12.117, "c": 4.23}, "sites": [["Sr", "4g", 0.0842, 0.3165, 0], ["Pa", "2b", 0, 0, 0.5], ["S", "4g", 0.2339, 0.0476, 0], ["S", "4h", 0.1347, 0.7938, 0.5]], "relaxed_in": "r²SCAN+rVV10", "starting_structure": "a calculated one from the Alexandria database"}, "ground_state": {"method": "r²SCAN+rVV10", "program": "dft", "energy_above_hull_meV_per_atom": 19, "magnetic_order": "antiferromagnetic", "kind_of_order_is_decided_in_this_method": false}, "notes_on_the_results": {"notes": ["Holes: 51 mₑ along a, 330 along b and 370 along c, with a harmonic mean of 120. Their density-of-states mass, with all bands and valleys, is 21.5 mₑ. At the edge's own wavevector, the next band of its spin lies 0.01 eV lower. Among the states within 0.1 eV of the edge, that vertical distance falls to zero.", "The gap of these bands, 0.79 eV, is well under HSE06's, 2.17, so their edges may be other states than the real ones, or have other shapes.", "The magnetic cell is twice as large as the crystal's primitive cell. That folds the bands, so the next band can be the same one, brought from another wavevector.", "The remaining notes are on the crystal's structure and ground state.", "The ground state's moments on protactinium are the spins alone, without the orbital moments that spin–orbit coupling brings. The real moments on protactinium, and their order, may be quite different, or they may vanish.", "The magnetic order is undecided, since the lowest states are too close to rank with confidence.", "The gap depends on the order: in r²SCAN+rVV10 and on the same k-points, another state, with a net moment of 1.0 μB per formula unit, has a gap that is 0.18 eV narrower."], "on_the_method": {"known_error": "We have no test on magnets or on bands as narrow as its electrons' and holes', whose masses depend strongly on the functional, and whose real carriers often hop as small polarons."}}, "run_times": {"this_property": ["r²SCAN+rVV10 single point with band energies, 6 runs (28 atoms, 120 k-points, spin-polarised): from 83 s (bands at 20 k-points) to 8.3 min (bands at 320 k-points) on 16 vCPUs (Intel Xeon), summing to 27 min.", "BoltzTraP2, band interpolation and Boltzmann transport (28 atoms, 24 bands, 216 irreducible k-points): 3 s on 4 vCPUs (AMD EPYC).", "Together these used 7.1 vCPU-hours."]}}